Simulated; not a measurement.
{"formula": "SmPoCl", "space_group": "P4/nmm", "property": "effective masses", "method": {"name": "r²SCAN+rVV10 without spin–orbit coupling or phonons, as the bare bands' conductivity masses, averaged over each edge's carriers at 300 K", "program": "Our DFT code and BoltzTraP2 26.3.1", "known_error": "We have no test with 4f electrons in the core, and in our tests on two lead chalcogenides, of whose gaps spin–orbit coupling takes much, masses without it were about four times the measured ones or more."}, "notes": ["A carrier's mass is the harmonic mean over directions.", "The distance to the next band is the least at one k-point, among the states within 0.1 eV of the edge.", "Spin–orbit coupling on its heavy atoms can change the masses markedly.", "Real 4f levels, which are left out, can lie within the gap, and then take the place of a band edge.", "Spin–orbit coupling splits a degenerate valence top, and can make the holes' density-of-states mass lighter.", "The remaining notes are on the crystal's structure and ground state.", "Nearly all the compounds of Po from which the hull is built are copies of like elements' compounds, so a missing competing phase is likelier than usual.", "Sm is calculated as trivalent, with its 4f electrons held in the core, so their moment and levels are left out. Its PAW file is pslibrary's, regenerated with an added f projector that was set by agreement with VASP.", "Sm's empty 4f level may really lie below the conduction band, and narrow the gap.", "Without spin–orbit coupling, the gap in r²SCAN+rVV10 of a compound of Pb, Bi or Po can be far wider than the real one, as it is in PbTe and Bi₂Te₃."], "caution": "Some of these results are doubtful; see the notes after them.", "values": {"electron_mass_mₑ": 0.4, "electron_masses_by_direction_mₑ": {"in the ab plane": 0.31, "along c": 0.94}, "electron_density_of_states_mass_mₑ": 0.45, "effective_density_of_conduction_states_at_300_K_per_cm3": 7.5e+18, "conduction_bottom_at": "Γ", "distance_to_the_next_conduction_band_eV": 0.88, "hole_mass_mₑ": 0.37, "hole_masses_by_direction_mₑ": {"in the ab plane": 0.26, "along c": 2.1}, "hole_density_of_states_mass_mₑ": 0.88, "effective_density_of_valence_states_at_300_K_per_cm3": 2.1e+19, "valence_top_at": "Γ", "distance_to_the_next_valence_band_eV": 0.0}, "structure": {"origin_choice": 2, "cell": {"a": 4.458, "c": 8.261}, "sites": [["Sm", "2c", 0.25, 0.25, 0.2312], ["Po", "2c", 0.25, 0.25, 0.6335], ["Cl", "2a", 0.75, 0.25, 0]], "relaxed_in": "r²SCAN+rVV10", "starting_structure": "a guess, made by putting other elements into another crystal's structure, with its cell estimated from like compounds, by learned potentials and a fit to DFT's volumes"}, "ground_state": {"method": "r²SCAN+rVV10", "program": "our DFT code", "energy_above_hull_meV_per_atom": 0, "magnetic_order_without_4f_moments": "none"}, "notes_on_the_results": {"notes": ["Two bands meet at the valence top, to within 5 meV.", "Spin–orbit coupling, which is left out, may take much of so narrow a gap or invert it, which would make these masses false.", "The remaining notes are on the crystal's structure and ground state.", "A further run in VASP shows that spin–orbit coupling may open, close or invert a gap in the ground state."]}, "run_times": {"this_property": ["Our DFT code, r²SCAN+rVV10 single point with band energies, 4 runs (6 atoms, 128 k-points): from 11 s (bands at 1 k-point) to 18 s (bands at 93 k-points) on 4 vCPUs (Intel Xeon), summing to 60 s.", "Our DFT code, r²SCAN+rVV10 single point with band energies, 3 runs (6 atoms, 128 k-points): from 9 s (bands at 206 k-points) to 15 s (bands at 320 k-points) on 16 vCPUs (Intel Xeon), summing to 37 s.", "BoltzTraP2, band interpolation and Boltzmann transport (6 atoms, 3 bands, 377 irreducible k-points): 10 s on 4 vCPUs (AMD EPYC).", "Together these used 15 vCPU-minutes."]}}